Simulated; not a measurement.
{"formula": "Bi4Te5Se", "space_group": "C2/m", "property": "surface energy and work function", "of": {"face": "(1 0 0)", "termination": "half a plane of TeSe, with Bi at 0.30 Å beneath it as cut"}, "method": {"name": "r²SCAN+rVV10 on a slab", "program": "dft", "known_error": "In our r²SCAN tests, work functions were 0.2 eV too low on average and up to 0.7 (37 faces of 16 crystals), and five elements' mean surface energies within 21% of measurement; compounds' are untested."}, "notes": ["The surface stress is rough: in our test on one face of a metal, it went from 0.8 to 1.9 N/m with the mesh and the thickness.", "The cut leaves half of one plane on each side, and a face that ends in a whole plane can have very different values.", "The cut breaks 8.0 Bi–Se (3.06 to 3.23 Å) and 5.3 Bi–Te (3.09 Å) bonds per nm², besides 5.3 Bi–Te (3.47 Å) contacts, for the two new faces together.", "The slab is bare and stoichiometric. A learned potential (PET-OMat) chose its cut and starting positions, from which r²SCAN+rVV10 relaxed it, with its middle held. A reconstruction may have been missed, and no other thickness was tried.", "The values leave out spin–orbit coupling."], "caution": "Some of these results are doubtful; see the notes after them.", "structure": {"cell": {"a": 19.264, "b": 4.36, "c": 8.583, "beta": 103.84}, "sites": [["Bi", "4i", 0.1726, 0, 0.5785], ["Bi", "4i", 0.484, 0, 0.2442], ["Te", "2a", 0, 0, 0], ["Te", "4i", 0.3309, 0, 0.6853], ["Te", "4i", 0.3305, 0, 0.1561], ["Se", "2c", 0, 0, 0.5]], "relaxed_in": "r²SCAN+rVV10", "starting_structure": "a calculated one from the Alexandria database", "slab": {"atoms": 40, "thickness_A": 18.7, "surface_cell": {"a": 8.58, "b": 8.72, "gamma": 90.0}}}, "values": {"surface_energy_J_per_m2": 0.4, "work_function_eV": 4.5, "tensile_surface_stress_averaged_over_directions_N_per_m": 0.0, "outer_atoms_move_out_from_slab_middle_A": {"Se": -0.15, "Te": -0.18}}, "ground_state": {"method": "r²SCAN+rVV10", "program": "dft", "energy_above_hull_meV_per_atom": 99, "magnetic_order": "none"}, "notes_on_the_results": {"notes": ["The atoms of so soft a crystal can stay where the learned potential left them, with forces under the limit, so the outer atoms' moves are unsure.", "Another cut of this face gives 0.37 J/m².", "The remaining notes are on the crystal's structure and ground state.", "The ground state's bands, in r²SCAN+rVV10, touch or overlap only slightly, and that functional can close a real gap.", "Spin–orbit coupling takes the ground state's density of states at the Fermi level from 0.04 to 0.17 per eV per atom."]}, "run_times": {"this_property": ["The learned potential PET-OMat, first guess at the structure, which DFT may not use (10 atoms): 9 s on 4 vCPUs (AMD EPYC).", "The learned potential PET-OMat, screening and relaxations of candidate slabs, 3 runs (at most 112 atoms): from 52 s (1 face) to 7.4 min (17 faces) on 16 vCPUs (AMD EPYC), summing to 9.6 min.", "r²SCAN+rVV10 relaxation in a fixed cell, 4 runs (cell with vacuum): from 68 s (20 atoms, 45 k-points, 7 steps) to 2.5 min (60 atoms, 15 k-points, 8 steps) on 16 vCPUs, summing to 7.2 min.", "r²SCAN+rVV10 single point, 8 runs: from 29 s (10 atoms, 637 k-points) to 4.1 min (40 atoms, 42 k-points, cell with vacuum) on 16 vCPUs, summing to 15 min.", "r²SCAN+rVV10 single point with band energies, 4 runs (cell with vacuum): from 37 s (20 atoms, 91 k-points, bands at 26 k-points) to 3.6 min (40 atoms, 42 k-points, bands at 17 k-points) on 16 vCPUs, summing to 9.3 min.", "Together these used 11 vCPU-hours.", "These runs were for 4 cuts of its faces together."]}}